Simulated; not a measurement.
{"formula": "LaErS3", "space_group": "P2_1/m", "property": "surface energy and band edges", "of": {"face": "(1 0 -3)", "termination": "S, with Er at 1.14 Å, ErS at 1.30 Å, LaS at 1.69 Å and S at 2.08 Å beneath it as cut"}, "method": {"name": "r²SCAN on a slab, with HSE06 for the band edges that are marked so", "program": "our DFT code", "known_error": "In our tests on ten faces, ionisation energies were on average 0.4 eV off in HSE06 and 0.8 in r²SCAN, and up to 1.1 and 1.7 too low (MgO), and seven faces' affinities 0.3 and 0.4 eV off on average, and up to 0.9 and 1.2; the surface energy is untested."}, "notes": ["The band edges are the crystal's own, and leave out the face's states in the gap.", "The cut isn't flat, but goes round some atoms.", "The cut breaks 8.3 Er–S (2.65 to 2.94 Å) and 5.6 La–S (2.87 to 3.07 Å) bonds per nm², for the two new faces together.", "The band edges leave out the 4f levels of Er, which may really lie in the gap and set the ionisation energy or the affinity.", "The slab is bare and stoichiometric. A learned potential (PET-OMat) chose its cut and starting positions, from which r²SCAN relaxed it, with its middle held. A reconstruction may have been missed.", "The remaining notes are on the crystal's structure and ground state.", "Er is calculated as trivalent, with its 4f electrons held in the core, so their moment and levels are left out. Its PAW file is pslibrary's, regenerated with an added f projector that was set by agreement with VASP."], "values": {"surface_energy_J_per_m2": 0.7, "ionisation_energy_eV": 5.54, "electron_affinity_eV": 4.48, "ionisation_energy_hse06_eV": 5.86, "electron_affinity_hse06_eV": 4.37, "gap_at_face_eV": 0.94, "filled_surface_states_above_valence_top_eV": 0.12, "tensile_surface_stress_averaged_over_directions_N_per_m": 0.8, "outer_atoms_move_out_from_slab_middle_A": {"S": -0.07}}, "structure": {"cell": {"a": 11.081, "b": 4.005, "c": 21.63, "beta": 101.28}, "sites": [["La", "2e", 0.0913, 0.25, 0.3651], ["La", "2e", 0.1999, 0.25, 0.0362], ["La", "2e", 0.3096, 0.25, 0.2337], ["La", "2e", 0.6987, 0.25, 0.2659], ["Er", "2e", 0.0286, 0.25, 0.8499], ["Er", "2e", 0.1815, 0.25, 0.5465], ["Er", "2e", 0.447, 0.25, 0.9167], ["Er", "2e", 0.5221, 0.25, 0.587], ["S", "2e", 0.0358, 0.25, 0.2296], ["S", "2e", 0.1251, 0.25, 0.6622], ["S", "2e", 0.2538, 0.25, 0.8252], ["S", "2e", 0.3653, 0.25, 0.4647], ["S", "2e", 0.4556, 0.25, 0.1343], ["S", "2e", 0.4926, 0.25, 0.7193], ["S", "2e", 0.6422, 0.25, 0.0138], ["S", "2e", 0.6571, 0.25, 0.4021], ["S", "2e", 0.7469, 0.25, 0.6721], ["S", "2e", 0.7951, 0.25, 0.8648], ["S", "2e", 0.9133, 0.25, 0.5347], ["S", "2e", 0.9424, 0.25, 0.0575]], "relaxed_in": "r²SCAN", "starting_structure": "a calculated one from the Materials Project", "slab": {"atoms": 120, "thickness_A": 19.6, "surface_cell": {"a": 4.0, "b": 35.94, "gamma": 90.0}}}, "ground_state": {"method": "r²SCAN", "program": "our DFT code", "energy_above_hull_meV_per_atom": 0, "magnetic_order_without_4f_moments": "none"}, "notes_on_the_results": {"notes": ["The remaining notes are on the crystal's structure and ground state.", "At its size, the gap in r²SCAN is typically 20 to 40% too narrow, by our tests, and can be under half the real one."]}, "run_times": {"this_property": ["The learned potential PET-OMat, first guess at the structure, which DFT may not use (40 atoms): 10 s on 4 vCPUs (AMD EPYC).", "The learned potential PET-OMat, screening and relaxations of candidate slabs, 3 runs (at most 128 atoms): from 96 s (1 face) to 9.2 min (14 faces) on 16 vCPUs, summing to 13 min.", "Our DFT code, r²SCAN relaxation in a fixed cell, 6 runs (cell with vacuum): from 43 s (40 atoms, 8 k-points, 5 steps) to 4.2 min (120 atoms, 4 k-points, 7 steps) on 16 vCPUs, summing to 9.9 min.", "Our DFT code, r²SCAN single point, 12 runs: from 10 s (40 atoms, 20 k-points) to 1.8 min (80 atoms, 14 k-points, cell with vacuum) on 16 vCPUs, summing to 9.3 min.", "Our DFT code, r²SCAN single point, 2 runs (40 atoms, cell with vacuum): 55 s (4 k-points) and 65 s (6 k-points) on 4 vCPUs (Intel Xeon).", "Our DFT code, r²SCAN single point with band energies, 4 runs: from 28 s (40 atoms, 21 k-points, bands at 1 k-point) to 4.0 min (80 atoms, 14 k-points, bands at 15 k-points, cell with vacuum) on 16 vCPUs, summing to 9.7 min.", "Our DFT code, r²SCAN single point with band energies (40 atoms, 10 k-points, bands at 1 k-point): 46 s on 4 vCPUs (Intel Xeon).", "Our DFT code, HSE06 single point, 2 runs: 5.1 min (40 atoms, 6 k-points) and 4.3 h (80 atoms, 4 k-points, cell with vacuum) on 32 vCPUs (Intel Xeon).", "Our DFT code, HSE06 single point, 2 runs (40 atoms, cell with vacuum): 8.7 min (6 k-points) and 49 min (4 k-points) on 16 vCPUs.", "Together these used 167 vCPU-hours.", "These runs were for 3 cuts of its faces together."]}}